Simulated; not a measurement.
{"formula": "Cd3ZnS4", "space_group": "P-43m", "property": "second-order optical susceptibility", "method": {"name": "r²SCAN perturbation theory to third order, for the electrons at low frequency with the ions held", "program": "The DFT code, with our own scripts for the figures over directions", "known_error": "In our tests on 17 crystals with gaps over 1.5 eV in r²SCAN, a main entry was typically 15% from the one measured with infrared light and at worst 3 times it, in NaNO₂, and small entries were far rougher."}, "notes": ["The response has local fields but no excitons, and keeps r²SCAN's own gap, which is about 1.7 eV on its k-mesh, though a mesh can miss the band edges.", "d is half of χ⁽²⁾, in Voigt's notation with x, y and z along a, b and c. Symmetry, and Kleinman's at low frequency, gives the entries that aren't listed, and all change sign in the inverted crystal.", "A powder's d is Kurtz and Perry's root mean square over orientations, which ignores phase matching. The largest d is a size, without its sign.", "A direction in square brackets is a lattice vector's.", "The remaining notes are on the crystal's structure and ground state.", "The gap in r²SCAN is typically 20 to 30% too narrow, by our tests."], "structure": {"cell": {"a": 5.753}, "sites": [["Cd", "3c", 0, 0.5, 0.5], ["Zn", "1a", 0, 0, 0], ["S", "4e", 0.2365, 0.2365, 0.2365]], "relaxed_in": "r²SCAN", "starting_structure": "a calculated one from the Materials Project"}, "values": {"powder_d_pm_per_V": 12.2, "largest_d_with_pump_and_harmonic_polarised_alike_pm_per_V": 16.6, "light_polarised_for_that_d": "along [111]", "d_pm_per_V": {"d14": 14.4}, "refractive_index": 2.347, "miller_ratio_pm_per_V": 0.133}, "ground_state": {"method": "r²SCAN", "program": "dft", "energy_above_hull_meV_per_atom": 13, "magnetic_order": "none"}, "notes_on_the_results": {"notes": ["Miller's ratio is the powder's d over the cube of the mean linear susceptibility. The run bounds its own numerical error at 0.04 pm/V in an entry of d."]}, "run_times": {"this_property": ["r²SCAN DFPT Raman tensors and χ⁽²⁾ with their ground state (8 atoms, 4×4×4 k-mesh, 7×7×7 k-mesh for the density and further k-points of its own for the field's response): 80 s on 16 vCPUs (AMD EPYC)."]}}